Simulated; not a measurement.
{"formula": "Hf2MnIr", "space_group": "Fm-3m", "property": "orbital make-up of the electronic states", "method": {"name": "r²SCAN, with Löwdin's projections of the states", "program": "our DFT code", "known_error": "In our tests on 61 crystals, our DFT code and VASP agreed within 0.05 eV on a centre and 1 point on a share nine times in ten, but another choice of orbitals often changes a share by 10 to 60% of itself, and typically moves a centre by 0.1 eV, or by 0.3 for an early metal's d and 0.7 for a metal's p."}, "notes": ["Our DFT code projects the states on free atoms' orbitals, made orthogonal by Löwdin's method, and our own script averages over energy, so counts and shares are approximate.", "A shell's centre is the mean energy of the middle 80% of its filled states, over all its element's atoms, and its marks are the means around their 10% and 90% points. Its count includes its share of the bonds, so a formally empty shell has one too.", "Energies are from the Fermi level, and states are counted down to −12 eV, or −17 for Hf 5d. A shell may have gaps between its marks, so its centre is a mean and needn't be a level. Weight in a distant band can pull a mark far out, and the centre too.", "Densities of states are of both spins, and are converged to about 5%, except beside narrow peaks and in dips. Those at the Fermi level are averaged over about 0.1 eV, so beside a steep edge they take in its tail.", "The rest of the states lies in shells that aren't named, such as most elements' outer s, or in no orbital, as between the atoms. Most metals' empty p shells aren't projected on, so their neighbours' counts and shares take in part of that weight.", "These states are calculated without spin–orbit coupling, which would split Hf 5d and Ir 5d."], "structure": {"cell": {"a": 6.412}, "sites": [["Hf", "8c", 0.25, 0.25, 0.25], ["Mn", "4a", 0, 0, 0], ["Ir", "4b", 0.5, 0.5, 0.5]], "relaxed_in": "r²SCAN", "starting_structure": "a calculated one from the Materials Project"}, "values": {"filled_shells": {"Hf 5d": {"electrons_per_atom": 3.0, "centre_eV": -3.08, "lower_mark_eV": -5.2, "upper_mark_eV": -1.2}, "Mn 3d": {"electrons_per_atom": 6.0, "centre_eV": -1.45, "lower_mark_eV": -3.1, "upper_mark_eV": -1.0}, "Ir 5d": {"electrons_per_atom": 7.8, "centre_eV": -4.07, "lower_mark_eV": -5.1, "upper_mark_eV": -2.4}}, "states_at_the_fermi_level_per_eV_per_atom": 0.14, "mean_states_per_eV_per_atom_in_ranges_from_the_fermi_level": {"−1.5 to 0 eV": 0.97, "−0.3 to 0 eV": 0.091, "0 to 0.3 eV": 0.22, "0 to 1.5 eV": 0.91}, "shares_at_the_fermi_level_percent": {"Hf 5d": 40, "Mn 3d": 22, "Ir 5d": 7, "the rest": 31}, "states_at_the_fermi_level_per_eV_per_atom_of_its_element": {"Hf 5d": 0.11, "Mn 3d": 0.13, "Ir 5d": 0.039}}, "ground_state": {"method": "r²SCAN", "program": "our DFT code", "energy_above_hull_meV_per_atom": 28, "magnetic_order": "none"}, "notes_on_the_results": {"notes": ["Within 1.5 eV of the Fermi level the density of states, per eV and atom and averaged over about 0.1 eV, is highest (2.61) at −1.45 eV. It stays above half of that from −1.73 to −0.93 eV, which reaches beyond those 1.5 eV. Within 1.5 eV of the Fermi level it is lowest (0.084) at −0.15 eV.", "The remaining notes are on the crystal's structure and ground state.", "Spin–orbit coupling takes the ground state's density of states at the Fermi level from 0.14 to 0.10 per eV per atom."]}, "run_times": {"this_property": ["Our DFT code, r²SCAN single point with density of states (4 atoms, 10×10×10 k-mesh, 18×18×18 k-mesh for the density of states): 18 s on 4 vCPUs (AMD EPYC)."]}}